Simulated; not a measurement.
{"material": "Pd3Pb", "space_group": "Pm-3m (221)", "method": "Plane-wave PAW DFT in our DFT code, on a perfect, fully ordered crystal, which may really be disordered, or stable only at another pressure or temperature. The main method, r²SCAN, relaxed it at 0 K within its space group, and searched its primitive cell for a lower electronic or magnetic state. Its Fermi surface is in r²SCAN, PBEsol, LAK (the meta-GGA of Lebeda, Aschebrock and Kümmel), HSE06 and r²SCAN with spin–orbit coupling, all from that structure and any moments, with no further search. Spin–orbit coupling is left out unless it's named. The interpolated bands were cut into sheets at a row of energies, for a thermal mean at 295 K, and Chambers's formula was summed over the electrons' semiclassical orbits on them, without magnetic breakdown. Except in any section on phonons, the scattering isn't calculated. Every state is assumed to have either the same mean free path λ or the same relaxation time, whose size then cancels from the weak-field Hall coefficient. In r²SCAN the sheets are the program's coarser ones, since the run with the usual ones failed. The Hall tensors for assumed scattering in r²SCAN, at 295 K, and any bands' parts of them, come instead from further runs, in which our own code summed the weak-field limit of Chambers's formula over the sheets' triangles, with no orbits. Those sheets were cut at the usual accuracy, though in r²SCAN without the program's optional refinement.", "definitions": "The Hall tensor R is that of E = (R B) × J, and is negative for electrons. Its mean is a third of its trace. The Hall density is 1/|eR|, from that mean, and counts the carriers only for a single round pocket. ρλ is the resistivity times an equal path, and its mean is that of the mean conductivity. The Hall mobility is the size of the mean R over the mean resistivity, so in an anisotropic metal it mixes directions. It's left out where the anisotropy is extreme, or puts it above the mobility for every choice of axes. The ballistic conductance is per area of the named plane. x lies along a, y in the plane of a and b, and z at right angles to both.", "tests": "Our tests, as shares of a Hall tensor's largest component (or of 0.5e-10 m³/C, if that is more), for assumed scattering: in the main method, finer meshes and sheets moved about 4,000 metals' tensors at 0 K by a median 0.3%, about one in 100 by over 10%, and the worst by 56%. Our own sum over the triangles stands in for the orbits where the usual sheets failed, where ρλ differs over tenfold between directions, or where the tensors at 0 and 295 K lie very far apart. In PBEsol, VASP with BoltzTraP2 repeated 131 cells of up to 8 atoms within a median 2.5% for equal paths and 5% for equal times, though a tenth were over about 20% off, and the worst 73%. The finer settings moved the mean transverse magnetoresistance at 100 T nm by a median 0.3% of itself and up to 20%, where it's over 0.001%. HSE06's k-mesh is twice as coarse as the others', and neither it nor the phonons' meshes were tested.", "lab_check": "Our Hall coefficients missed their lab check, which was fixed beforehand for equal paths. In 15 nonmagnetic compounds at room temperature, two of them silicides and none an aluminide, the main method's differed from the measured ones by a median 59%, with one sign wrong, and 5 of 14 elements' signs were wrong too. For equal times the compounds' differed by 57%, with no sign wrong. With the phonons' own scattering they differed by 39%, with no sign wrong, in the 14 that gave a value. Most of the measurements are of films or were read off figures, and three doubtful ones were left out. Other studies of three of our worst misses, which we looked for only afterwards, differ from those used by up to tenfold and lie nearer to ours, so these figures may overstate our errors up to twofold.", "series": ["The Pb–Pd system: Hall coefficients", "Crystals in Pm-3m with 1 Pb and 3 X in the primitive cell: Hall coefficients", "Crystals in Pm-3m with 3 Pd and 1 X in the primitive cell: Hall coefficients"], "with_the_phonons'_scattering": {"method": "The linearised Boltzmann equation was solved at 295 K, at each functional's own 0 K lattice and without spin–orbit coupling, with harmonic phonons and their couplings from density-functional perturbation theory. It leaves out thermal expansion, anharmonicity, defects and all other scattering. The mean free path is ρλ over the resistivity, averaged over three axes.", "by_method": {"r²SCAN": {"Hall_coefficient_1e-10_m3_C": 80.0, "resistivity_uohm_cm": 28.1, "mean_free_path_nm": 21.9, "Hall_mobility_cm2_V_s": 280.0, "cell_lengths_A": [4.072, 4.072, 4.072]}, "PBEsol": {"Hall_coefficient_1e-10_m3_C": 21.0, "resistivity_uohm_cm": 32.9, "mean_free_path_nm": 21.4, "Hall_mobility_cm2_V_s": 64.0, "cell_lengths_A": [4.037, 4.037, 4.037]}, "RPBE": {"Hall_coefficient_1e-10_m3_C": 28.8, "resistivity_uohm_cm": 30.7, "mean_free_path_nm": 21.8, "Hall_mobility_cm2_V_s": 94.0, "cell_lengths_A": [4.152, 4.152, 4.152]}}, "the_resistivity's_lab_check": "This method missed its lab check. At room temperature the main method differed from the measured phonon-limited resistivities of 10 compounds by a factor of 1.6 on average (7 too low). Studies of one compound can differ by 70%. It differed from 16 less certain values, most of which include defects' resistance, by a factor of 1.9 on average (15 too low)."}, "Hall_coefficient_at_295_K_for_assumed_scattering_1e-10_m3_C": {"r²SCAN": {"equal_mean_free_paths": 59.1, "equal_relaxation_times": 45.7}, "PBEsol": {"equal_mean_free_paths": 60.1, "equal_relaxation_times": 53.3}, "LAK": {"equal_mean_free_paths": 43.2, "equal_relaxation_times": 29.0}, "HSE06": {"equal_mean_free_paths": 46.5, "equal_relaxation_times": 28.3}, "r²SCAN with spin–orbit coupling": {"equal_mean_free_paths": 81.8, "equal_relaxation_times": 85.7}}, "its_mean_for_equal_paths": {"sign": "All 5 methods with a value have it positive, though they share that assumption.", "range_across_methods_1e-10_m3_C": 38.6, "as_percent_of_their_mean_size": 66.0}, "from_that_mean": {"r²SCAN": {"sign": "as of holes", "Hall_density_1e22_per_cm3": 0.106, "Hall_density_per_atom": 0.0178, "Hall_mobility_for_each_nm_of_path_cm2_V_s": 9.53}, "PBEsol": {"sign": "as of holes", "Hall_density_1e22_per_cm3": 0.104, "Hall_density_per_atom": 0.0175, "Hall_mobility_for_each_nm_of_path_cm2_V_s": 8.41}, "LAK": {"sign": "as of holes", "Hall_density_1e22_per_cm3": 0.145, "Hall_density_per_atom": 0.0244, "Hall_mobility_for_each_nm_of_path_cm2_V_s": 8.08}, "HSE06": {"sign": "as of holes", "Hall_density_1e22_per_cm3": 0.134, "Hall_density_per_atom": 0.0226, "Hall_mobility_for_each_nm_of_path_cm2_V_s": 8.77}, "r²SCAN with spin–orbit coupling": {"sign": "as of holes", "Hall_density_1e22_per_cm3": 0.0763, "Hall_density_per_atom": 0.0129, "Hall_mobility_for_each_nm_of_path_cm2_V_s": 10.4}}, "by_band_in_r²SCAN_for_equal_paths": {"about": "The bands near the Fermi level, upwards in energy, but for those with next to no part. Two that a screw axis sticks together on a face of the zone count as one.", "bands": [{"percent_of_the_conductivity": 0.1, "part_of_the_mean_Hall_coefficient_1e-10_m3_C": 0.212}, {"percent_of_the_conductivity": 0.1, "part_of_the_mean_Hall_coefficient_1e-10_m3_C": 0.217}, {"percent_of_the_conductivity": 2.0, "part_of_the_mean_Hall_coefficient_1e-10_m3_C": 1.52}, {"percent_of_the_conductivity": 68.8, "part_of_the_mean_Hall_coefficient_1e-10_m3_C": 69.2}, {"percent_of_the_conductivity": 29.0, "part_of_the_mean_Hall_coefficient_1e-10_m3_C": -11.7}, {"percent_of_the_conductivity": 0.1, "part_of_the_mean_Hall_coefficient_1e-10_m3_C": -0.252}]}, "magnetoresistance": {"about": "The rise of the resistivity in a field, in % and to no finer than 0.001, for equal paths. It depends only on the field times the path. A mean is over fields and currents along x, y and z. These values have no lab check.", "transverse_mean": {"r²SCAN": {"100 T nm": 3.4, "1000 T nm": 120.0}, "PBEsol": {"100 T nm": 3.8, "1000 T nm": 93.0}, "LAK": {"100 T nm": 2.8, "1000 T nm": 110.0}, "HSE06": {"100 T nm": 2.6, "1000 T nm": 110.0}, "r²SCAN with spin–orbit coupling": {"100 T nm": 2.6, "1000 T nm": 130.0}}, "longitudinal_mean": {"r²SCAN": {"100 T nm": 1.4, "1000 T nm": 13.0}, "PBEsol": {"100 T nm": 0.88, "1000 T nm": 4.8}, "LAK": {"100 T nm": 1.1, "1000 T nm": 12.0}, "HSE06": {"100 T nm": 1.2, "1000 T nm": 14.0}, "r²SCAN with spin–orbit coupling": {"100 T nm": 0.86, "1000 T nm": 12.0}}}, "Fermi_surface": {"r²SCAN": {"rho_lambda_1e-16_ohm_m2": 62.1, "mean_speed_1e5_m_s": 4.18, "ballistic_conductance_1e15_S_m2": {"(001)": 0.114, "(110)": 0.122, "(111)": 0.122}}, "PBEsol": {"rho_lambda_1e-16_ohm_m2": 71.5, "mean_speed_1e5_m_s": 2.94, "ballistic_conductance_1e15_S_m2": {"(001)": 0.0961, "(110)": 0.107, "(111)": 0.106}}, "LAK": {"rho_lambda_1e-16_ohm_m2": 53.4, "mean_speed_1e5_m_s": 5.19, "ballistic_conductance_1e15_S_m2": {"(001)": 0.134, "(110)": 0.141, "(111)": 0.142}}, "HSE06": {"rho_lambda_1e-16_ohm_m2": 53.1, "mean_speed_1e5_m_s": 6.25, "ballistic_conductance_1e15_S_m2": {"(001)": 0.136, "(110)": 0.142, "(111)": 0.143}}, "r²SCAN with spin–orbit coupling": {"rho_lambda_1e-16_ohm_m2": 78.6, "mean_speed_1e5_m_s": 3.6, "ballistic_conductance_1e15_S_m2": {"(001)": 0.0922, "(110)": 0.0954, "(111)": 0.0967}}}, "at_0_K": {"Hall_coefficient_1e-10_m3_C": {"r²SCAN": {"equal_mean_free_paths": 66.4, "equal_relaxation_times": 45.6}, "PBEsol": {"equal_mean_free_paths": 66.4, "equal_relaxation_times": 68.1}, "LAK": {"equal_mean_free_paths": 45.9, "equal_relaxation_times": 30.8}, "HSE06": {"equal_mean_free_paths": 47.9, "equal_relaxation_times": 29.3}, "r²SCAN with spin–orbit coupling": {"equal_mean_free_paths": 91.4, "equal_relaxation_times": 89.2}}, "largest_change_of_a_component_with_finer_meshes_and_sheets_in_r²SCAN": {"equal_mean_free_paths": {"1e-10_m3_C": 0.16, "percent_of_the_largest_component": 0.2}, "equal_relaxation_times": {"1e-10_m3_C": 0.073, "percent_of_the_largest_component": 0.2}}}, "copper_calculated_likewise": {"Hall_coefficient_at_295_K_1e-10_m3_C": {"with_the_phonons'_scattering": {"r²SCAN": -0.399, "PBEsol": -0.389, "RPBE": -0.477}, "equal_mean_free_paths": {"r²SCAN": -0.357, "PBEsol": -0.358, "LAK": -0.35, "HSE06": -0.375}, "equal_relaxation_times": {"r²SCAN": -0.452, "PBEsol": -0.453, "LAK": -0.444, "HSE06": -0.472}}, "transverse_magnetoresistance_at_100_T_nm_percent": {"r²SCAN": 0.027, "PBEsol": 0.027, "LAK": 0.027, "HSE06": 0.028}}, "structure_in_r²SCAN": {"conventional_cell": {"lengths_A": [4.0717, 4.0717, 4.0717], "angles_deg": [90.0, 90.0, 90.0]}, "primitive_vectors_A": [[4.0717, 0.0, 0.0], [0.0, 4.0717, 0.0], [0.0, 0.0, 4.0717]], "fractional_sites": [["Pd", 0.0, 0.5, 0.5], ["Pd", 0.5, 0.0, 0.5], ["Pd", 0.5, 0.5, 0.0], ["Pb", 0.0, 0.0, 0.0]]}, "run_times": ["r²SCAN relaxation of the crystal, with a search for lower electronic states, in our DFT code (4 atoms): 39 s on 32 vCPUs (Intel Xeon).", "r²SCAN Fermi sheets at 295 K, with their orbits in a magnetic field, in our DFT code, in which at least one calculation stopped for want of memory: 12 s on 16 vCPUs (AMD EPYC).", "r²SCAN Fermi sheets at 295 K, with their orbits in a magnetic field, in our DFT code (4 atoms): 50 s on 16 vCPUs (Intel Xeon).", "r²SCAN Fermi sheets at 0 K, with their orbits in a magnetic field, in our DFT code, 2 runs (4 atoms): 7 to 19 s each on 16 vCPUs (AMD EPYC, Intel Xeon).", "PBEsol Fermi sheets at 295 K, with their orbits in a magnetic field, in our DFT code (4 atoms): 147 s on 16 vCPUs (AMD EPYC).", "PBEsol Fermi sheets at 0 K, with their orbits in a magnetic field, in our DFT code (4 atoms): 12 s on 16 vCPUs (Intel Xeon).", "LAK Fermi sheets at 295 K, with their orbits in a magnetic field, in our DFT code (4 atoms): 84 s on 16 vCPUs (Intel Xeon).", "LAK Fermi sheets at 0 K, with their orbits in a magnetic field, in our DFT code (4 atoms): 16 s on 16 vCPUs (Intel Xeon).", "HSE06 Fermi sheets at 295 K, with their orbits in a magnetic field, in our DFT code (4 atoms): 38 s on 16 vCPUs (AMD EPYC).", "HSE06 Fermi sheets at 0 K, with their orbits in a magnetic field, in our DFT code (4 atoms): 33 s on 16 vCPUs (Intel Xeon).", "r²SCAN with spin–orbit coupling Fermi sheets at 295 K, with their orbits in a magnetic field, in our DFT code (4 atoms): 62 s on 16 vCPUs (AMD EPYC 9755).", "r²SCAN with spin–orbit coupling Fermi sheets at 0 K, with their orbits in a magnetic field, in our DFT code (4 atoms): 9 s on 16 vCPUs (AMD EPYC).", "r²SCAN phonons and their Hall coefficient, in our DFT code (4 atoms): 640 s on 32 vCPUs (AMD EPYC).", "PBEsol relaxation of the crystal, with a search for lower electronic states, in our DFT code (4 atoms): 25 s on 32 vCPUs (Intel Xeon).", "PBEsol phonons and their Hall coefficient, in our DFT code (4 atoms): 569 s on 32 vCPUs (Intel Xeon).", "RPBE relaxation of the crystal, with a search for lower electronic states, in our DFT code (4 atoms): 29 s on 32 vCPUs (AMD EPYC 9755).", "RPBE phonons and their Hall coefficient, in our DFT code (4 atoms): 558 s on 32 vCPUs (Intel Xeon).", "r²SCAN Fermi sheets at 295 K, for the sum over their triangles, in our DFT code (4 atoms): 171 s on 16 vCPUs (Intel Xeon)."]}